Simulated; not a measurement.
{"formula": "As2P", "space_group": "Cm", "property": "spin–orbit splittings at the band edges", "method": {"name": "r²SCAN with spin–orbit coupling", "program": "dft", "known_error": "In our tests on 11 semiconductors with no atom heavier than tellurium, r²SCAN's split-off energies were typically 5% under the measured ones (in Carrier and Wei, arXiv:cond-mat/0403409), while its gaps are usually too narrow, and its spin splittings have had only one test against measurement (Sakano et al., arXiv:1205.3005)."}, "notes": ["The bands, and so the gap, were made self-consistent with spin–orbit coupling, with no atom moved.", "Coordinates of k are in the reciprocal axes of the conventional cell."], "caution": "Some of these results are doubtful; see the notes after them.", "structure": {"cell": {"a": 11.093, "b": 3.514, "c": 8.303, "beta": 121.57}, "sites": [["As", "2a", 0, 0, 0], ["As", "2a", 0.1767, 0, 0.646], ["As", "2a", 0.3685, 0, 0.5766], ["As", "2a", 0.7871, 0, 0.3364], ["P", "2a", 0.5405, 0, 0.2168], ["P", "2a", 0.7522, 0, 0.869]], "relaxed_in": "r²SCAN+rVV10", "starting_structure": "a calculated one from the Alexandria database"}, "values": {"r²SCAN_gap_without_the_coupling_eV": 0.39, "r²SCAN_gap_with_the_coupling_eV": 0.37, "valence_top_at": "near k = (0.99, 0.02, −0.5)", "conduction_bottom_at": "near k = (0.84, 0.39, −0.28)", "valence_spin_splitting_meV": 4, "valence_spin_splitting_coefficient_α_eV_Å": 0.1, "conduction_spin_splitting_meV": 19}, "ground_state": {"method": "r²SCAN+rVV10", "program": "dft", "energy_above_hull_meV_per_atom": 41, "magnetic_order": "none"}, "notes_on_the_results": {"notes": ["r²SCAN's gap with the coupling, 0.37 eV, is well under HSE06's with spin–orbit coupling, 0.66, which can make the spin splittings many times too large.", "Without the coupling, neither edge is a threefold level that lies clear of the other bands, so no split-off energy is given.", "Spins at the valence edge: the band's two branches lie 4.2 meV apart. The edge lies 0.028 Å⁻¹ from the zone-boundary point k = (1, 0, −0.5), where time reversal makes them meet, and under 1 meV higher than the band there. Near that point they part by 2αk, with a linear coefficient α of 0.10 eV Å roughly along [3 0 2], 0.08 along [0 1 0], and next to nothing at right angles to both. The spins mix Rashba's pattern with Dresselhaus's. Their component along any one axis makes up at most 64% of their squared length, with each direction of k weighted by its splitting squared. Rashba's pattern makes up 21% of the spins' squared length, with the same weights.", "Spins at the conduction edge: the band's two branches lie 19 meV apart. The edge is a valley away from the k-points at which time reversal makes them meet, so it has no linear coefficient. Of such points the band comes nearest to the edge at the zone-boundary point k = (1, 0, −0.5), 46 meV higher, near which its branches part by 2αk, with α of 0.15 eV Å along [3 0 1], 0.07 along [0 1 0], and next to nothing at right angles to both.", "The remaining notes are on the crystal's structure and ground state.", "In r²SCAN+rVV10, a gap as narrow as this crystal's is often half the real one, or less."]}, "run_times": {"this_property": ["r²SCAN single point, 2 runs (6 atoms): 7 s (81 k-points) and 13 s (288 k-points) on 4 vCPUs (AMD EPYC).", "r²SCAN single point with band energies (6 atoms, 180 k-points, bands at 272 k-points): 12 s on 16 vCPUs (AMD EPYC).", "r²SCAN single point with band energies, 2 runs (6 atoms, 180 k-points): 12 s (bands at 15 k-points) and 13 s (bands at 31 k-points) on 4 vCPUs (AMD EPYC).", "r²SCAN+SOC single point with band energies (6 atoms, 108 k-points, with a search for the band edges over many further k-points): 25 s on 16 vCPUs (AMD EPYC).", "Together these used 13 vCPU-minutes."]}}